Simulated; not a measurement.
{"formula": "NiSi", "space_group": "Pnma", "property": "relaxed structure and ground state", "method": {"name": "PBEsol", "program": "VASP 6.6.1", "in_general": "The crystal is relaxed with density functional theory in VASP, a plane-wave PAW code, using PBEsol, a GGA functional, with spin. DFT starts from a learned potential's guess (PET-MAD or PET-OMat) where that lies near the starting structure, and from the starting structure too where the guess goes far. A few collinear magnetic orders are tried wherever a moment survives, and the relaxation keeps the starting symmetry unless such an order lowers it. All this is at 0 K, for perfectly ordered crystals, without zero-point energy, spin–orbit coupling, a Hubbard U or long-range dispersion forces. VASP gives the energies, forces and stresses, and our own optimiser moves the atoms and the cell, with the stress corrected for the finite cutoff."}, "structure": {"cell": {"a": 5.122, "b": 3.341, "c": 5.533}, "sites": [["Ni", "4c", 0.0091, 0.25, 0.1872], ["Si", "4c", 0.1791, 0.25, 0.5855]], "relaxed_in": "PBEsol", "starting_structure": "a measured one from the Crystallography Open Database", "before_relaxation": {"space_group": "Pnma", "cell": {"a": 5.173, "b": 3.338, "c": 5.605}, "sites": [["Ni", "4c", 0.0078, 0.25, 0.1875], ["Si", "4c", 0.1787, 0.25, 0.5825]]}}, "values": {"volume_Å3_per_atom": 11.84, "density_g_per_cm3": 6.09, "formation_energy_eV_per_atom": -0.592, "band_gap_eV": 0.0, "magnetic_order": "none"}, "measured": ["Measured at an unlisted temperature: a = 5.173 Å, b = 3.338 Å and c = 5.605 Å (Lord et al., Journal of Applied Crystallography, 2015; COD 2300558). The relaxed volume is 2.2% smaller. In the measured cell, the relaxed fractional coordinates put every atom within 0.02 Å of its measured place."], "notes_on_the_results": {"notes": ["Relaxed NiSi: space group Pnma, 8 atoms in the primitive cell, 11.84 Å³ per atom, 6.09 g/cm³", "Neighbours: Ni has 6 Si at 2.27 to 2.38 Å and 4 Ni (2 at 2.65 and 2 at 2.66 Å). Si has 6 Ni at 2.27 to 2.38 Å and 2 Si at 2.66 Å.", "Formation energy: −0.592 eV per atom, from ferromagnetic fcc Ni (space group Fm-3m) and Si (space group Fd-3m).", "Magnetism: no moments. No lower state came from starting with parallel spins.", "Band gap (PBEsol): none, so it is a metal. Its electrons could fill whole bands, but these overlap the next by at least 1.95 eV. The density of states at the Fermi level, averaged over about 0.1 eV, is 0.26 per eV per atom."]}, "run_times": {"this_calculation": ["VASP, PBEsol single point, 4 runs (8 atoms): from 22 s (54 k-points, spin-polarised, light settings) to 54 s (240 k-points, spin-polarised, light settings) on 16 vCPUs, summing to 2.4 min.", "The learned potential PET-OMat, finite-difference Hessian to precondition DFT's relaxation, 2 runs (8 atoms): 9 to 10 s each on 4 vCPUs (AMD EPYC).", "VASP, PBEsol relaxation, 2 runs (8 atoms): 2.1 min (224 k-points, 4 steps) and 3.8 min (480 k-points, 5 steps) on 16 vCPUs (Intel Xeon).", "VASP, PBEsol single point with band energies (8 atoms, 480 k-points, bands at 222 k-points): 2.5 min on 16 vCPUs (AMD EPYC).", "Together these used 2.9 vCPU-hours."]}}